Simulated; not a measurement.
{"formula": "Er2Mo3Si4", "space_group": "P2_1/c", "property": "electric field gradients and quadrupole couplings", "method": {"name": "r²SCAN", "program": "our DFT code", "known_error": "In our tests on 74 crystals, 83 quadrupole couplings of various elements lay typically 10% from the measured ones, and within 25% four times in five, though small ones can be far off."}, "notes": ["The gradients are for atoms at rest. Vzz is the tensor's principal value of largest size. A coupling is the size of eQVzz/h, for the isotope's tabulated quadrupole moment Q (Stone, IAEA, INDC(NDS)-0833, 2021). A site's number counts its element's sites in the structure's order.", "In our tests on five metals of lanthanides with 4f in the core, each relaxed in both codes, our DFT code's and VASP's gradients at atoms other than the lanthanide and Pt differed by up to a quarter, and small ones and their asymmetries by more.", "Any hyperfine field from the 4f moments of Er is left out.", "The remaining notes are on the crystal's structure and ground state.", "A real form can lie above another if it is made at high pressure or temperature. DFT can also misrank two forms, as r²SCAN puts rutile above anatase, and hcp Co above bcc.", "Er is calculated as trivalent, with its 4f electrons held in the core, so their moment and levels are left out. Its PAW file is pslibrary's, regenerated with an added f projector that was set by agreement with VASP."], "caution": "Some of these results are doubtful; see the notes after them.", "values": {"sites": {"Er": {"Vzz_1e21_V_per_m2": null}, "Mo1": {"Vzz_1e21_V_per_m2": 3.02, "asymmetry": 0.19, "Vzz_axis": "at 80° to its shortest bond (to Si)", "isotope": "95Mo", "quadrupole_coupling_size_MHz": 1.61, "highest_NQR_line_MHz": 0.479}, "Mo2": {"Vzz_1e21_V_per_m2": 4.27, "asymmetry": 0.42, "Vzz_axis": "at 46° to its shortest bond (to Si)", "isotope": "95Mo", "quadrupole_coupling_size_MHz": 2.27, "highest_NQR_line_MHz": 0.66}, "Si1": {"Vzz_1e21_V_per_m2": 2.16, "asymmetry": 0.55}, "Si2": {"Vzz_1e21_V_per_m2": -2.16, "asymmetry": 0.98}}}, "structure": {"cell": {"a": 6.812, "b": 6.874, "c": 6.691, "beta": 108.86}, "sites": [["Er", "4e", 0.3086, 0.1703, 0.4377], ["Mo", "2a", 0, 0, 0], ["Mo", "4e", 0.2511, 0.6631, 0.2515], ["Si", "4e", 0.0043, 0.6311, 0.8722], ["Si", "4e", 0.4109, 0.544, 0.6327]], "relaxed_in": "r²SCAN", "starting_structure": "a calculated one from the Materials Project"}, "ground_state": {"method": "r²SCAN", "program": "our DFT code", "energy_above_hull_meV_per_atom": 6, "magnetic_order_without_4f_moments": "none"}, "notes_on_the_results": {"notes": ["In 10²¹ V/m², Vzz comes out as +6.56 (asymmetry 0.71) at Er. That isn't given as a value, since the 4f electrons are frozen as a round shell, which leaves out their own gradient.", "By Löwdin's projections, Mo1's d orbitals hold 5.38 electrons, and dxy + dx²−y² − (dxz + dyz)/2 − dz² is +0.04, with z along the axis of Vzz; Mo2's d orbitals hold 5.51 electrons, and dxy + dx²−y² − (dxz + dyz)/2 − dz² is +0.03, with z along the axis of Vzz. These counts move charge from anions to cations, so they compare only between sites with like neighbours, and to about 0.03 electron. A positive imbalance makes Vzz more positive, but uneven p orbitals, which aren't counted, often outweigh it.", "At Si1 and Si2, a coarser mesh of k-points may change the gradient by up to a quarter, or by 0.04 × 10²¹ V/m² where it is small.", "Where the asymmetry is near 1, Vzz's sign and axis say little.", "The remaining notes are on the crystal's structure and ground state.", "The crystal lies 6 meV per atom above another structure of this formula, one built by analogy with a form of Lu₂Mo₃Si₄, in space group Pnma."]}, "run_times": {"this_property": ["Our DFT code, r²SCAN single point with electric field gradients, 2 runs (18 atoms): 22 s (336 k-points) and 44 s (640 k-points) on 16 vCPUs (AMD EPYC).", "Our DFT code, r²SCAN single point (18 atoms, 336 k-points): 31 s on 16 vCPUs (AMD EPYC).", "Together these used 26 vCPU-minutes."]}}